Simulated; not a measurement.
{"formula": "CeGdO2S", "space_group": "P3m1", "property": "orbital make-up of the electronic states", "method": {"name": "r²SCAN, with Löwdin's projections of the states", "program": "our DFT code", "known_error": "In our tests on 61 crystals, our DFT code and VASP agreed within 0.05 eV on a centre and 1 point on a share nine times in ten, but another choice of orbitals often changes a share by 10 to 60% of itself, and typically moves a centre by 0.1 eV, or by 0.3 for an early metal's d and 0.7 for a metal's p."}, "notes": ["Our DFT code projects the states on free atoms' orbitals, made orthogonal by Löwdin's method, and our own script averages over energy, so counts and shares are approximate.", "A shell's centre is the mean energy of the middle 80% of its filled states, over all its element's atoms, and its marks are the means around their 10% and 90% points. Its count includes its share of the bonds, so a formally empty shell has one too.", "What a shell has below the lowest energy that is counted, as in the 2s bands of N, O and F, is left out, so its count can be short.", "r²SCAN puts Gd's filled 4f states about 3 eV too high, and its empty ones too low.", "Energies are from the valence-band top, and states are counted down to −12 eV. A shell may have gaps between its marks, so its centre is a mean and needn't be a level. Weight in a distant band can pull a mark far out, and the centre too.", "The shares of the highest filled and the lowest empty state are means over any states that are degenerate with them. Those within 0.3 eV can differ, since a flatter band nearby can outweigh that state.", "The rest of the states lies in shells that aren't named, such as most elements' outer s, or in no orbital, as between the atoms. Most metals' empty p shells aren't projected on, so their neighbours' counts and shares take in part of that weight.", "The d shells of Ce and Gd are wide enough to take in part of the neighbours' states, so their weight in the filled states can be too high.", "These states are calculated without spin–orbit coupling, which would split Ce 4f and Gd 4f.", "The remaining notes are on the crystal's structure and ground state.", "r²SCAN leaves the 4f electron of trivalent Ce at the Fermi level, which can make an insulator a metal. A partly filled 4f shell has several states in r²SCAN, and a calculation can end in one that is up to 0.1 eV per atom above the lowest.", "Beside the open 4f shell of trivalent Ce, Eu or Yb, the gap in r²SCAN usually opens at the 4f levels, and was 4 to 8 times too narrow in our tests on five oxides.", "r²SCAN can choose the wrong magnetic order, or give one to a crystal that really has none."], "caution": "The crystal's structure or ground state is in some doubt; see the notes after the results.", "values": {"filled_shells": {"Ce 5d": {"electrons_per_atom": 1.3, "centre_eV": -5.04, "lower_mark_eV": -6.0, "upper_mark_eV": -3.5}, "Ce 4f": {"electrons_per_atom": 1.2, "centre_eV": -0.59, "lower_mark_eV": -4.2, "upper_mark_eV": 0.0}, "Gd 5d": {"electrons_per_atom": 1.3, "centre_eV": -4.92, "lower_mark_eV": -5.9, "upper_mark_eV": -3.5}, "Gd 4f": {"electrons_per_atom": 7.1, "centre_eV": -5.56, "lower_mark_eV": -5.8, "upper_mark_eV": -5.0}, "O 2p": {"electrons_per_atom": 4.8, "centre_eV": -4.86, "lower_mark_eV": -5.9, "upper_mark_eV": -3.5}, "S 3p": {"electrons_per_atom": 4.7, "centre_eV": -3.8, "lower_mark_eV": -5.3, "upper_mark_eV": -3.0}}, "shares_within_0.3_eV_of_the_valence_band_top_percent": {"Ce 4f": 93, "O 2p": 2, "Ce 5d": 1, "Gd 5d": 1, "Gd 4f": 1, "the rest": 1}, "shares_within_0.3_eV_of_the_conduction_band_bottom_percent": {"Ce 4f": 68, "Ce 5d": 16, "Gd 4f": 6, "Gd 5d": 5, "O 2p": 2, "the rest": 3}, "shares_of_the_highest_filled_state_percent": {"Ce 4f": 98, "S 3p": 1}, "shares_of_the_lowest_empty_state_percent": {"Ce 4f": 46, "Ce 5d": 31, "Gd 5d": 14, "Gd 4f": 4, "O 2p": 2, "the rest": 2}, "other_spins_edge_below_the_valence_band_top_eV": 2.55, "other_spins_edge_above_the_conduction_band_bottom_eV": 0.21, "top_and_bottom_have_opposite_spins": false}, "structure": {"cell": {"a": 3.926, "c": 6.774}, "sites": [["Ce", "1a", 0, 0, 0], ["Gd", "1b", "1/3", "2/3", 0.4369], ["O", "1a", 0, 0, 0.3541], ["O", "1b", "1/3", "2/3", 0.0969], ["S", "1c", "2/3", "1/3", 0.7125]], "relaxed_in": "r²SCAN", "starting_structure": "a calculated one from the Open Quantum Materials Database"}, "ground_state": {"method": "r²SCAN", "program": "our DFT code", "energy_above_hull_meV_per_atom": 10, "magnetic_order": "ferrimagnetic", "kind_of_order_is_decided_in_this_method": false}, "notes_on_the_results": {"notes": ["The remaining notes are on the crystal's structure and ground state.", "The magnetic order is undecided, since the lowest states are too close to rank with confidence.", "The gap depends on the order: in r²SCAN and on the same k-points, another state, with opposed spins and no net moment, has a gap that is 0.13 eV wider."]}, "run_times": {"this_property": ["Our DFT code, r²SCAN single point with density of states (5 atoms, 405 k-points, 2,048-point k-mesh for the density of states, spin-polarised): 37 s on 16 vCPUs (Intel Xeon)."]}}